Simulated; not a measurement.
{"formula": "BaLa2Co3O9", "space_group": "P-3", "property": "band gap", "method": {"name": "HSE06, without phonons or spin–orbit coupling", "program": "dft", "known_error": "In our tests HSE06 and r²SCAN disagreed on which magnets are half-metals, as on Co₂MnSi and Co₂FeSi, and we have no test of one spin's gap against measurement."}, "notes": ["HSE06 exaggerates a metal's splitting of the spins, and can make a half-metal of one that really has no such gap, or no moments.", "The calculation keeps the crystal's symmetry, so it could miss a gap that needs orbitals or charges to order, or atoms to pair.", "The remaining notes are on the crystal's structure and ground state.", "r²SCAN+U can choose the wrong magnetic order, or give one to a crystal that really has none.", "With a U, an order of the d orbitals can distort a crystal far more than it really does."], "caution": "Some of these results are doubtful; see the notes after them.", "values": {"band_gap_eV": 0.0, "gap_of_one_spin_eV": 3.0, "sizes_of_the_largest_moments_within_atomic_spheres_μB": {"Co": 1.93, "O": 0.14}}, "structure": {"cell": {"a": 5.487, "c": 6.685}, "sites": [["Ba", "1a", 0, 0, 0], ["La", "2d", "1/3", "2/3", 0.3337], ["Co", "1b", 0, 0, 0.5], ["Co", "2d", "1/3", "2/3", 0.8333], ["O", "3e", 0.5, 0, 0], ["O", "6g", 0.1375, 0.3415, 0.6535]], "relaxed_in": "r²SCAN+U (U = 2.3 eV on Co)", "starting_structure": "a calculated one from the Materials Project"}, "ground_state": {"method": "r²SCAN+U", "program": "dft", "energy_above_hull_meV_per_atom": 48, "band_gap_eV": 0.0, "magnetic_order": "ferromagnetic"}, "notes_on_the_results": {"notes": ["Those differ slightly, which adds to the error of any difference between the runs, and can by itself fail a check.", "It is a half-metal in HSE06: the minority spin has a gap of 3.00 eV, with the Fermi level about 0.9 eV above the gap's lower edge.", "HSE06's state is the lower of two that were found with the d or f orbitals filled differently, by 10 meV per atom.", "In r²SCAN+U it is a half-metal too.", "The remaining notes are on the crystal's structure and ground state.", "The crystal's relaxation began in space group C2/m with 30 atoms in the primitive cell, and didn't keep that symmetry, though it ended within 0.03 Å of some that it had lacked.", "The crystal comes out as a metal with its U, which suits insulators: a U favours moments, and an order of charges or orbitals that would open a gap can be missed."]}, "run_times": {"this_property": ["HSE06 single point with band energies (15 atoms, 100 k-points, bands at 11 k-points, spin-polarised): 68 min on 16 vCPUs (AMD EPYC).", "PBEsol+U single point, 6 runs (15 atoms, 18 k-points, spin-polarised): 11 to 23 s each on 4 vCPUs (AMD EPYC), summing to 1.8 min.", "PBEsol+U search for the lowest filling of the orbitals (15 atoms, 18 k-points, spin-polarised, light settings): 8.8 min on 4 vCPUs (AMD EPYC).", "HSE06 single point with band energies (15 atoms, 100 k-points, bands at 11 k-points, spin-polarised): 3.0 min on 16 vCPUs (AMD EPYC).", "Together these used 20 vCPU-hours."]}}